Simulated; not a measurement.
{"formula": "BaSrSn6", "space_group": "P-6m2", "property": "Bader charges", "method": {"name": "r²SCAN, with Bader's analysis of the density", "program": "our DFT code", "known_error": "In our tests on over 100 crystals, our DFT code's and VASP's mean charges of an element differed by 0.01 e in the median, and by about 0.3 e at most, in perchlorates, where our DFT code's match a calculation with all the electrons."}, "notes": ["A Bader charge is not an oxidation state: in a salt it's usually smaller, and in an alloy it also counts how the atoms share the space.", "Our own script averages the atoms' charges, and gives any maximum of the density on a bond between two like atoms of a non-metal or metalloid to those atoms.", "Electrons between the atoms, as in an electride, count as an atom's unless the density has a maximum there.", "The values leave out spin–orbit coupling.", "The remaining notes are on the crystal's structure and ground state.", "r²SCAN puts grey tin, the reference for Sn, about 0.1 eV per atom too far below white tin, the metal (against the real difference in Mehl et al., arXiv:2010.07168). So a metal's formation energy can be about 0.1 eV too high for each Sn atom, as our fit to measured intermetallics also finds, with a wide scatter. That changes its energy above the hull only where elemental Sn is a competing phase."], "structure": {"cell": {"a": 7.268, "c": 5.43}, "sites": [["Ba", "1a", 0, 0, 0], ["Sr", "1d", "1/3", "2/3", 0.5], ["Sn", "3j", 0.5243, 0.4757, 0], ["Sn", "3k", 0.8081, 0.1919, 0.5]], "relaxed_in": "r²SCAN", "starting_structure": "a calculated one from the Alexandria database"}, "values": {"mean_charges_e": {"Ba": 1.21, "Sr": 1.4, "Sn": -0.43}, "mean_basin_volumes_Å3": {"Ba": 28.0, "Sr": 21.7, "Sn": 33.1}}, "ground_state": {"method": "r²SCAN", "program": "our DFT code", "energy_above_hull_meV_per_atom": 56, "magnetic_order": "none"}, "run_times": {"this_property": ["Our DFT code, r²SCAN single point with Bader charges (8 atoms, 441 k-points): 42 s on 4 vCPUs (Intel Xeon)."]}}